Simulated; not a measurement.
{"formula": "Sc2Pd3", "space_group": "Cmcm", "property": "orbital make-up of the electronic states", "method": {"name": "r²SCAN, with Löwdin's projections of the states", "program": "our DFT code", "known_error": "In our tests on 61 crystals, our DFT code and VASP agreed within 0.05 eV on a centre and 1 point on a share nine times in ten, but another choice of orbitals often changes a share by 10 to 60% of itself, and typically moves a centre by 0.1 eV, or by 0.3 for an early metal's d and 0.7 for a metal's p."}, "notes": ["Our DFT code projects the states on free atoms' orbitals, made orthogonal by Löwdin's method, and our own script averages over energy, so counts and shares are approximate.", "A shell's centre is the mean energy of the middle 80% of its filled states, over all its element's atoms, and its marks are the means around their 10% and 90% points. Its count includes its share of the bonds, so a formally empty shell has one too.", "Energies are from the Fermi level, and states are counted down to −12 eV, or −17 for Sc 3d. A shell may have gaps between its marks, so its centre is a mean and needn't be a level. Weight in a distant band can pull a mark far out, and the centre too.", "Densities of states are of both spins, and are converged to about 5%, except beside narrow peaks and in dips. Those at the Fermi level are averaged over about 0.1 eV, so beside a steep edge they take in its tail.", "The rest of the states lies in shells that aren't named, such as most elements' outer s, or in no orbital, as between the atoms. Most metals' empty p shells aren't projected on, so their neighbours' counts and shares take in part of that weight.", "The d shell of Sc is wide enough to take in part of the neighbours' states, so its weight in the filled states and at the Fermi level can be too high."], "values": {"filled_shells": {"Sc 3d": {"electrons_per_atom": 1.7, "centre_eV": -2.42, "lower_mark_eV": -4.5, "upper_mark_eV": -0.3}, "Pd 4d": {"electrons_per_atom": 9.3, "centre_eV": -3.27, "lower_mark_eV": -4.5, "upper_mark_eV": -1.8}}, "states_at_the_fermi_level_per_eV_per_atom": 0.52, "mean_states_per_eV_per_atom_in_ranges_from_the_fermi_level": {"−1.5 to 0 eV": 0.48, "−0.3 to 0 eV": 0.54, "0 to 0.3 eV": 0.58, "0 to 1.5 eV": 0.7}, "shares_at_the_fermi_level_percent": {"Sc 3d": 50, "Pd 4d": 17, "the rest": 34}, "states_at_the_fermi_level_per_eV_per_atom_of_its_element": {"Sc 3d": 0.64, "Pd 4d": 0.14}}, "structure": {"cell": {"a": 15.012, "b": 4.8, "c": 4.752}, "sites": [["Sc", "8g", 0.1086, 0.2352, 0.25], ["Pd", "4c", 0, 0.7325, 0.25], ["Pd", "8g", 0.1972, 0.7169, 0.25]], "relaxed_in": "r²SCAN", "starting_structure": "a calculated one from the Alexandria database"}, "ground_state": {"method": "r²SCAN", "program": "our DFT code", "energy_above_hull_meV_per_atom": 32, "magnetic_order": "none"}, "notes_on_the_results": {"notes": ["Within 1.5 eV of the Fermi level the density of states, per eV and atom and averaged over about 0.1 eV, is highest (1.03) at +1.40 eV. Within 1.5 eV of the Fermi level it is lowest (0.35) at −0.70 eV."]}, "run_times": {"this_property": ["Our DFT code, r²SCAN single point with density of states (10 atoms, 8×8×8 k-mesh, 14×14×14 k-mesh for the density of states): 42 s on 16 vCPUs (AMD EPYC)."]}}